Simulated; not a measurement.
{"title": "A matched pair for the selective deposition of Al₂O₃: AlMe₃, with aniline as the inhibitor, on Ru(0001) and on Al₂O₃", "precursor": "AlMe₃ [trimethylaluminium]", "inhibitor": "aniline", "co-reactant": "H₂O [water]", "series": ["Selective deposition: each precursor, after aniline, on two surfaces. The first is bare Ru(0001), and the second is amorphous Al₂O₃ with 7.2 OH per nm²", "Selective deposition: AlMe₃ [trimethylaluminium], after each inhibitor, on two surfaces. The first is bare Ru(0001), and the second is amorphous Al₂O₃ with 7.2 OH per nm²"], "method": "Plane-wave PAW DFT, on periodic slabs. Learned potentials quenched any glass and proposed the poses and paths, and r²SCAN+rVV10 refined the lowest, so it gives the structures, bond lengths and charges. The other functionals' energies are single points on those structures, with hybrids only where the slab has a gap. A lower pose or path may exist, and only a few sorts of first reaction were searched. On a layer those were up to three sorts at what is left of the surface, and one attack on the inhibitor.", "known_errors": "Such calculations failed our test of whether they predict a measured selectivity. A kinetic rule, which we fixed beforehand, turned their energies into a call of growth on one surface, on the other, or with no selectivity. It was right for 22 of 50 published cases (44%), where always saying “no selectivity” is right for 25. Of the 25 selective cases it got 6 and had 3 backwards, and it called 9 of the other 25 selective. Where all the functionals agreed it was right for 19 of 38. On 24 further cases it got 11, as does that same guess. This tests the slabs, the energies and that rule together, and says nothing of any one energy's accuracy. The simpler comparisons of rates that are given here weren't tested themselves, and neither they nor the methods' agreement should be read as a forecast of whether or where a film grows. Each surface is one small, ideal patch, which is taken to stay as it is. A rate is that of the most reactive site that was found, however scarce, so a face with few such sites can seem as reactive as one with many. Steps, grain boundaries, dirt, later reactions, the precursor's decomposition in the gas and the growth of nuclei are left out, so a ratio of first steps' rates isn't a film's selectivity. This method's transition states missed our check against measurements: r²SCAN+rVV10 put 18 of 19, mostly of small molecules on silicon and metals, lower against the gas than experiments do, and was off by 0.38 eV on average (76% of their mean size, or 3.7 decades in a rate at 250 °C), and rev-vdW-DF2 by 0.30 eV (59%). A second check judged r²SCAN+rVV10's mean errors by pass marks that we fixed beforehand. Its measurements are mostly of small molecules, and its desorptions mostly of weakly bound ones, near 200 K. The 55 free-energy barriers to desorption from metals were 22% off, mostly too high, which passes, but is no better than guessing one value for all (rev-vdW-DF2 was 30% off, mostly too low, and misses). Without Au and Ag r²SCAN+rVV10's error is 32%, which would miss. The 31 on bare oxides and graphite were 18% off, which passes (rev-vdW-DF2 was 29% off, and misses). The 20 prefactors of desorption were 1.5 decades off, mostly too high, which only just passes, but is no better than guessing one value for all. The 16 free-energy barriers to a first reaction on metals were 26% off, mostly too low, which misses (rev-vdW-DF2 was 26% off, mostly too low, and misses). The 14 free-energy barriers to a layer's decomposition on metals were 51% off, mostly too high, which misses, and is no better than guessing one value for all (rev-vdW-DF2 was 50% off, and misses). The worst was four times too high, in a perfect layer that left its fragments no free site, and 3 more layers gave no value. The 10 chances that a precursor reacts at a collision were 4.2 decades off, too high in 8, which misses, and is no better than guessing one value for all (rev-vdW-DF2 was 4.0 decades off, too high in 8, and misses). About half of those references are our estimates from the dose that saturates a face, whereas the calculation is for its best site. The 12 chances that H₂ or CH₄ reacts at a collision with a metal were 1.6 decades off, too high in 12, which passes (rev-vdW-DF2 was 1.0 decades off, too high in 10, and passes). The 43 full layers' densities were 27% off, which misses. On metals the outcome was right for 42 of 43 molecules that react on heating, and 18 of 27 that leave whole, which misses. Another 5 of its slowest cases hadn't ended. No rate was checked for a precursor of Mo, Ru or Hf, on a native oxide, or for any precursor on a layer. The Al₂O₃ slab isn't in its lowest form. The values here count from the slab as it was prepared, unless they say otherwise.", "definitions": "Energies are electronic ones, in eV, with no zero-point term. A binding energy, a top and a reaction energy count from the surface and the molecule apart, and are negative where they lie lower. A reaction's top is its highest saddle, or what stands in for one, and its products may lie higher still. Its barrier is that top above the whole molecule's bound state, as it's given. No barrier was searched between that state and the gas or a path's start, so the desorption barrier is taken as the binding's size. A reaction's values are those of the site where its path was followed, and its product may lie lower at another. A table of the fastest reaction's rates takes each method's own fastest at each temperature. But on a layer each reaction's way in from the gas was followed too, and gives the top where it's the harder step. A layer's loss counts from the intact layer, with any co-reactant apart. It's that of one of the better-held molecules, so a weaker one may go sooner, and the last ones later. A method that has no value for it is given r²SCAN+rVV10's in the fates. Those and the uptakes are a freshly dosed layer's, before any co-reactant. A star marks what is bound to the surface, and ·H a molecule or ligand that has taken up a hydrogen.", "rates": {"about": "Rates are by transition-state theory, from each named method's energies on r²SCAN+rVV10's structures, with a value for each temperature. The spread is the range of the methods' logarithms. rev-vdW-DF2 and optB88-vdW are close kin, so their agreement shows little. Gases are ideal, with their translation, rigid rotation, symmetry number and spin. Calculated vibrations are r²SCAN+rVV10's harmonic ones, of the whole molecule and of the surface's light atoms that it engages. A small imaginary one counts as real, and any under 50 cm⁻¹ is raised to that. Estimated vibrations come from a rule of ours, which turns a gas's rigid motions into soft vibrations and is fitted to calculated ones, so their prefactors are only typical ones. On 919 calculated states, most of them outside that fit, it misses the free energy's thermal part by 12% on average (about 13-fold in a rate at 280 °C), and by far more with bulky ligands, so it's shifted to match a like calculated state where there is one. For a bulky precursor that is bonded or reacting on an insulator's layer, that shift instead comes from fits of ours to how tightly its structure is held, made on about 4,000 calculated states. With each face left out in turn, they miss those states' thermal part by 5% on average (about threefold in a rate at 250 °C). They're less sure in the most crowded states, and at a top that is no saddle. On a conductor's layer the same fits are used, and are less sure, since they were made on insulators. They're corrected there by half of their mean miss on the clean face, for that precursor or else for others. Every site is taken to cover 0.2 nm², to match the calculated one, to ignore its neighbours and to trap each molecule that strikes it while it's empty. Desorption follows from that by detailed balance. “At once” marks a constant over kT/h, about 10¹³ s⁻¹, where this theory fails and no spread is given. A reaction's rate is how fast an unreacted site is converted for good, if that were its only reaction. A product can fall back until its by-product leaves, or until a further step uses it up, which is assumed to take a second. Only the time that a site spends unreacted is counted, so a rate can exceed that step's. A reaction with no barrier, whose product lies below the bound molecule, is taken straight from the gas, with no wait as that molecule, so its rate is an upper limit. A layer's group that leaves as a molecule counts as lost only once it's in the gas. An H atom that splits off an arriving molecule on a metal is assumed not to return. The rate includes the wait for a molecule, so it can't exceed the collisions, and methods that all reach that limit may still differ on the barrier. Tunnelling, other conformers and a weakly bound molecule's free gliding are left out, so the spread isn't the whole error. These are single steps on an ideal face, and not rates of growth.", "celsius": [150, 250, 350], "pressures_Pa": {"precursor": 10, "inhibitor": 100, "co-reactant": 100}}, "surfaces": {"Ru(0001)": {"is": "bare Ru(0001)", "work_function_eV": {"r²SCAN+rVV10": 5.15}}, "Al₂O₃": {"is": "amorphous Al₂O₃ with 7.2 OH per nm²", "note": "This is one patch of 1.1 nm² of one glass, whose sites differ from each other and from other patches'.", "slab's_band_edges_from_the_vacuum_eV": {"r²SCAN+rVV10": {"highest_filled": -6.72, "lowest_empty": -2.14}, "HSE06-D3(BJ)": {"highest_filled": -7.6, "lowest_empty": -1.92}}}}, "precursor_on_the_clean_surfaces": {"Ru(0001)": {"cell": "1.01 nm², 64 atoms before the gas, 3×3 k-points and 510 eV", "whole_molecule": {"held_by": "3 bonds between its Al and the face's Ru and 3 bonds between its C and the face's Ru", "shortest_distances_Å": {"its Al to the face's Ru": 2.47, "its C to the face's Ru": 2.33}, "its_most_stretched_bond": "Al–C, by 8%", "bader_charge_of_the_bound_molecule_e": 0.41, "binding_energy_eV": {"r²SCAN+rVV10": -2.29, "rev-vdW-DF2": -1.81, "optB88-vdW": -1.68, "spread": "0.61 eV (27%)"}, "vibrations": "calculated", "desorption": {"log10_prefactor_per_second_at_250_C": 19.2, "log10_rate_constant_per_second": {"r²SCAN+rVV10": [-7.6, -2.5, 1.0], "rev-vdW-DF2": [-1.8, 2.2, 4.9], "optB88-vdW": [-0.3, 3.5, 6.0], "spread": [7.3, 6.0, 5.0]}}}, "fastest_reaction_by_r²SCAN+rVV10_at_250_C": {"equation": "AlMe₃ → AlCH₃* + CH₃* + CH₃*, in which further bonds part too", "doubts": ["Some of these results are doubtful; see the notes after them."], "sort": "scission of its Al–Me bond", "bader_charge_of_the_gas's_atoms_at_its_end_e": 0.51, "reaction_energy_eV": {"r²SCAN+rVV10": -3.35, "rev-vdW-DF2": -2.96, "optB88-vdW": -2.66, "spread": "0.69 eV (21%)"}, "vibrations": "calculated", "notes_on_the_results": {"doubts": ["No barrier was found on the path to its product, so its rate is an upper limit.", "Bonds other than its own changed too, and the energies include that.", "Its reaction energy is that of a lower form of the product, to which no way was calculated."]}}, "log10_rate_of_the_fastest_reaction_per_site_per_second": {"r²SCAN+rVV10": [4.5, 4.4, 4.4], "rev-vdW-DF2": [4.5, 4.4, 4.4], "optB88-vdW": [4.5, 4.4, 4.4], "spread": [0.0, 0.0, 0.0]}, "other_reactions": [{"equation": "AlMe₃ → C₃H₈Al* + H*, by C–H scission", "doubts": ["Some of these results are doubtful; see the notes after them."], "notes_on_the_results": {"doubts": ["Another proposed path, which might be lower, came to nothing in DFT."]}}]}, "Al₂O₃": {"cell": "1.11 nm², 111 atoms before the gas, 1×1 k-points and 540 eV", "doubts": ["Some of these results are doubtful; see the notes after them."], "whole_molecule": {"held_by": "1 bond between its Al and the face's O", "shortest_distances_Å": {"its Al to the face's O": 1.9}, "bader_charge_of_the_bound_molecule_e": 0.04, "binding_energy_eV": {"r²SCAN+rVV10": -1.9, "rev-vdW-DF2": -1.61, "optB88-vdW": -1.78, "HSE06-D3(BJ)": -1.93, "ωB97M-V": -1.89, "spread": "0.32 eV (17%)"}, "vibrations": "calculated", "desorption": {"log10_prefactor_per_second_at_250_C": 18.7, "log10_rate_constant_per_second": {"r²SCAN+rVV10": [-2.3, 1.7, 4.4], "rev-vdW-DF2": [4.5, 6.8], "optB88-vdW": [-0.9, 2.9, 5.4], "HSE06-D3(BJ)": [-2.7, 1.4, 4.2], "ωB97M-V": [-2.2, 1.8, 4.5]}}}, "fastest_reaction_by_r²SCAN+rVV10_at_250_C": {"equation": "O–H* + AlMe₃ → O–AlMe₂* + CH₄", "doubts": ["Some of these results are doubtful; see the notes after them."], "sort": "exchange of its Me with the face's O–H", "lengths_at_its_top_Å": {"O–H, parting": 1.27, "Al–C, parting": 2.11, "H–C, forming": 1.4, "Al–O, forming": 3.12}, "barrier_eV": {"r²SCAN+rVV10": 0.37, "rev-vdW-DF2": 0.29, "optB88-vdW": 0.31, "HSE06-D3(BJ)": 0.49, "ωB97M-V": 0.56, "spread": "0.27 eV (73%)"}, "top_eV": {"r²SCAN+rVV10": -1.53, "rev-vdW-DF2": -1.31, "optB88-vdW": -1.48, "HSE06-D3(BJ)": -1.45, "ωB97M-V": -1.33, "spread": "0.22 eV (14%)"}, "reaction_energy_with_the_by_product_in_the_gas_eV": {"r²SCAN+rVV10": -3.37, "rev-vdW-DF2": -3.1, "optB88-vdW": -3.31, "HSE06-D3(BJ)": -3.34, "ωB97M-V": -3.35, "spread": "0.27 eV (8%)"}, "desorption_barrier_of_the_by_product_eV": {"r²SCAN+rVV10": 0.2, "rev-vdW-DF2": 0.19, "optB88-vdW": 0.27, "HSE06-D3(BJ)": 0.23, "ωB97M-V": 0.22, "spread": "0.08 eV (40%)"}, "vibrations": "calculated", "log10_prefactor_per_second_at_250_C": 12.8, "notes_on_the_results": {"doubts": ["Another proposed path, which might be lower, came to nothing in DFT."]}}, "log10_rate_of_the_fastest_reaction_per_site_per_second": {"r²SCAN+rVV10": [4.5, 4.4, 4.4], "rev-vdW-DF2": [4.5, 4.4, 4.4], "optB88-vdW": [4.5, 4.4, 4.4], "HSE06-D3(BJ)": [4.5, 4.4, 4.4], "ωB97M-V": [4.5, 4.4, 4.4], "spread": [0.0, 0.0, 0.0]}, "other_reactions": [{"equation": "AlMe₃ → AlMe₂* + Me*", "doubts": ["Some of these results are doubtful; see the notes after them."], "r²SCAN+rVV10": {"reaction_energy_eV": -1.95}, "notes_on_the_results": {"doubts": ["At 250 °C its product mostly falls back.", "Its reaction energy is that of a lower form of the product, to which no way was calculated."]}}], "notes_on_the_results": {"doubts": ["One of the face's protons moved to, or well towards, another atom under the bound molecule. The binding includes that, and no barrier to it was searched for."]}}}, "inhibitor_on_the_clean_surfaces": {"Ru(0001)": {"cell": "1.01 nm², 64 atoms before the gas, 3×3 k-points and 510 eV", "whole_molecule": {"held_by": "3 bonds between its C and the face's Ru and 1 bond between its N and the face's Ru", "shortest_distances_Å": {"its C to the face's Ru": 2.15, "its N to the face's Ru": 2.21}, "its_most_stretched_bond": "C–C, by 4%", "bader_charge_of_the_bound_molecule_e": -0.29, "binding_energy_eV": {"r²SCAN+rVV10": -3.48, "rev-vdW-DF2": -3.03, "optB88-vdW": -2.75, "spread": "0.73 eV (21%)"}, "vibrations": "calculated", "desorption": {"log10_prefactor_per_second_at_250_C": 19.0, "log10_rate_constant_per_second": {"r²SCAN+rVV10": [-22.2, -14.3, -8.9], "rev-vdW-DF2": [-16.8, -10.0, -5.3], "optB88-vdW": [-13.5, -7.2, -3.0], "spread": [8.7, 7.1, 5.9]}}}, "fastest_reaction_by_r²SCAN+rVV10_at_250_C": {"equation": "aniline → NHPh* + H*, by N–H scission", "doubts": ["Some of these results are doubtful; see the notes after them."], "sort": "scission of its N–H bond", "lengths_at_its_top_Å": {"N–H, parting": 1.45}, "bader_charge_of_the_gas's_atoms_at_its_end_e": -1.01, "barrier_eV": {"r²SCAN+rVV10": 0.95, "rev-vdW-DF2": 0.91, "optB88-vdW": 0.94, "spread": "0.04 eV (4%)"}, "top_eV": {"r²SCAN+rVV10": -2.53, "rev-vdW-DF2": -2.12, "optB88-vdW": -1.8, "spread": "0.73 eV (29%)"}, "reaction_energy_eV": {"r²SCAN+rVV10": -3.47, "rev-vdW-DF2": -3.03, "optB88-vdW": -2.73, "spread": "0.74 eV (21%)"}, "vibrations": "calculated and estimated", "log10_prefactor_per_second_at_250_C": 13.3, "notes_on_the_results": {"doubts": ["By r²SCAN+rVV10 at 250 °C its H could return within a second, so its rate holds only if that H is carried off.", "Its reaction energy is that of a lower form of the product, to which no way was calculated."]}}, "log10_rate_of_the_fastest_reaction_per_site_per_second": {"r²SCAN+rVV10": [4.1, 5.3, 5.3], "rev-vdW-DF2": [5.3, 5.3], "optB88-vdW": [4.2, 5.3, 5.3]}, "other_reactions": [{"equation": "aniline → C₆H₆N* + H*, by C–H scission", "r²SCAN+rVV10": {"reaction_energy_eV": -3.14}}]}, "Al₂O₃": {"cell": "1.11 nm², 111 atoms before the gas, 1×1 k-points and 540 eV", "whole_molecule": {"held_by": "1 bond between its N and the face's Al", "shortest_distances_Å": {"its N to the face's Al": 2.1}, "its_most_stretched_bond": "N–C, by 3%", "bader_charge_of_the_bound_molecule_e": 0.04, "binding_energy_eV": {"r²SCAN+rVV10": -1.44, "rev-vdW-DF2": -1.32, "optB88-vdW": -1.52, "HSE06-D3(BJ)": -1.51, "ωB97M-V": -1.55, "spread": "0.23 eV (16%)"}, "vibrations": "calculated", "desorption": {"log10_prefactor_per_second_at_250_C": 18.0, "log10_rate_constant_per_second": {"r²SCAN+rVV10": [2.4, 5.4, 7.4], "rev-vdW-DF2": [3.9, 6.6, 8.4], "optB88-vdW": [1.5, 4.7, 6.8], "HSE06-D3(BJ)": [1.7, 4.8, 6.9], "ωB97M-V": [4.5, 6.6]}}}, "fastest_reaction_by_r²SCAN+rVV10_at_250_C": {"equation": "OH* + aniline → NHPh* + H₂O", "sort": "condensation of its N–H with the face's O–H group", "lengths_at_its_top_Å": {"N–H, parting": 1.31, "H–O, forming": 1.21, "Al–N, forming": 1.96}, "barrier_eV": {"r²SCAN+rVV10": 1.57, "rev-vdW-DF2": 1.55, "optB88-vdW": 1.61, "ωB97M-V": 1.75}, "top_eV": {"r²SCAN+rVV10": 0.12, "rev-vdW-DF2": 0.23, "optB88-vdW": 0.08, "HSE06-D3(BJ)": 0.09, "ωB97M-V": 0.2, "spread": "0.15 eV (125%)"}, "reaction_energy_with_the_by_product_in_the_gas_eV": {"r²SCAN+rVV10": 0.28, "rev-vdW-DF2": 0.31, "optB88-vdW": 0.21, "HSE06-D3(BJ)": 0.16, "ωB97M-V": 0.24, "spread": "0.15 eV (54%)"}, "the_same_with_the_product_settled_to_a_lower_form_which_the_rates_do_not_use_eV": {"r²SCAN+rVV10": 0.14, "rev-vdW-DF2": 0.18, "optB88-vdW": 0.05, "HSE06-D3(BJ)": -0.06, "ωB97M-V": 0.05, "spread": "0.24 eV (171%)"}, "desorption_barrier_of_the_by_product_eV": {"r²SCAN+rVV10": 0.61, "rev-vdW-DF2": 0.57, "optB88-vdW": 0.6, "HSE06-D3(BJ)": 0.6, "ωB97M-V": 0.57, "spread": "0.04 eV (7%)"}, "vibrations": "calculated", "log10_prefactor_per_second_at_250_C": 12.6}, "log10_rate_of_the_fastest_reaction_per_site_per_second": {"rev-vdW-DF2": [-4.4, -2.4, -2.0], "optB88-vdW": [-5.0, -1.7, -0.8], "HSE06-D3(BJ)": [-4.9, -1.7, -0.9], "ωB97M-V": [-6.7, -3.1, -1.8]}, "other_reactions": [{"equation": "aniline → NHPh* + H*, by N–H scission", "r²SCAN+rVV10": {"reaction_energy_eV": -0.71}, "notes_on_the_results": {"doubts": ["At 250 °C its product mostly falls back."]}}]}}, "inhibitor_layers": {"Ru(0001)": {"form": "a layer of C₆H₆N from aniline, held by N–Ru and C–Ru bonds (aniline → C₆H₆N* + ½ H₂)", "molecules_in_the_cell": 3, "molecules_per_nm2": 1.9, "height_Å": 2.6, "bonds_to_the_face": {"N–Ru": {"for_each_molecule": 1.0, "mean_Å": 2.14}, "C–Ru": {"for_each_molecule": 4.7, "mean_Å": 2.28}}, "share_of_the_face_hidden_from_above": 0.74, "widest_opening_from_above_Å": 3.6, "widest_opening_with_one_missing_Å": 6.8, "energy_of_adding_the_first_eV": {"r²SCAN+rVV10": -2.85, "rev-vdW-DF2": -2.47, "optB88-vdW": -2.26, "spread": "0.59 eV (21%)"}, "loss_by_H₂O": {"equation": "C₆H₆N* + H₂O → aniline + OH*", "doubts": ["Some of these results are doubtful; see the notes after them."], "top_eV": {"rev-vdW-DF2": -0.77, "optB88-vdW": -0.76}, "note": "In r²SCAN+rVV10 its top is crossed far faster than this, and the rate is set by the escape of what leaves.", "reaction_energy_with_the_by_product_adsorbed_eV": {"rev-vdW-DF2": -0.86, "optB88-vdW": -0.87}, "reaction_energy_with_the_by_product_in_the_gas_eV": {"r²SCAN+rVV10": 2.12, "rev-vdW-DF2": 1.84, "optB88-vdW": 1.59, "spread": "0.53 eV (25%)"}, "the_same_with_the_product_settled_to_a_lower_form_which_the_rates_do_not_use_eV": {"r²SCAN+rVV10": 1.93, "rev-vdW-DF2": 1.71, "optB88-vdW": 1.5, "spread": "0.43 eV (22%)"}, "vibrations": "calculated", "notes_on_the_results": {"doubts": ["The layer is crowded, in that its weakest molecule gains 0.5 eV less than a lone one in r²SCAN+rVV10. Any one molecule's loss can relieve that, so a fast loss may only thin the layer."]}}}, "Al₂O₃": {"form": "a layer of C₆H₆N from aniline, held by N–Al bonds, in place of some of the face's OH (aniline + OH* → C₆H₆N* + H₂O)", "molecules_in_the_cell": 5, "molecules_per_nm2": 4.5, "height_Å": 4.5, "bonds_to_the_face": {"N–Al": {"for_each_molecule": 1.4, "mean_Å": 1.93}}, "hydrogen_bonds": {"the face's O–H to its N": {"for_each_molecule": 0.4, "mean_Å": 2.1}}, "share_of_the_face_hidden_from_above": 0.94, "widest_opening_from_above_Å": 1.5, "widest_opening_with_one_missing_Å": 2.7, "face's_protons_left_in_the_cell": {"O–H": 3}, "energy_of_adding_the_first_eV": {"r²SCAN+rVV10": 0.14, "rev-vdW-DF2": 0.19, "optB88-vdW": 0.05, "HSE06-D3(BJ)": -0.06, "ωB97M-V": 0.06, "spread": "0.25 eV (179%)"}, "loss_by_heat": {"equation": "C₆H₆N* + H* → aniline", "doubts": ["Some of these results are doubtful; see the notes after them."], "top_eV": {"r²SCAN+rVV10": 0.21, "rev-vdW-DF2": 0.16, "optB88-vdW": 0.16, "HSE06-D3(BJ)": 0.21, "ωB97M-V": 0.24, "spread": "0.08 eV (38%)"}, "note": "In r²SCAN+rVV10 its top is crossed far faster than this, and the rate is set by the escape of what leaves.", "reaction_energy_with_the_by_product_adsorbed_eV": {"r²SCAN+rVV10": -0.53, "rev-vdW-DF2": -0.49, "optB88-vdW": -0.52, "HSE06-D3(BJ)": -0.57, "ωB97M-V": -0.64, "spread": "0.15 eV (28%)"}, "reaction_energy_with_the_by_product_in_the_gas_eV": {"r²SCAN+rVV10": 1.11, "rev-vdW-DF2": 1.03, "optB88-vdW": 1.32, "HSE06-D3(BJ)": 1.11, "ωB97M-V": 1.23, "spread": "0.29 eV (26%)"}, "vibrations": "calculated", "log10_rate_per_molecule_per_second": {"r²SCAN+rVV10": [0.8, 4.2, 6.6], "rev-vdW-DF2": [2.2, 5.4, 7.5], "optB88-vdW": [-1.5, 2.4, 5.0], "HSE06-D3(BJ)": [0.4, 3.9, 6.3], "ωB97M-V": [-1.8, 2.1, 4.8], "spread": [4.0, 3.3, 2.7]}, "notes_on_the_results": {"doubts": ["The layer is crowded, in that its weakest molecule gains 0.3 eV less than a lone one in r²SCAN+rVV10. Any one molecule's loss can relieve that, so a fast loss may only thin the layer."]}}, "loss_by_H₂O": {"equation": "C₆H₆N* + H₂O → aniline + OH*", "doubts": ["Some of these results are doubtful; see the notes after them."], "top_eV": {"r²SCAN+rVV10": 0.33, "rev-vdW-DF2": 0.37, "optB88-vdW": 0.35, "HSE06-D3(BJ)": 0.49, "ωB97M-V": 0.48, "spread": "0.16 eV (48%)"}, "reaction_energy_with_the_by_product_in_the_gas_eV": {"r²SCAN+rVV10": -0.2, "rev-vdW-DF2": -0.22, "optB88-vdW": -0.02, "HSE06-D3(BJ)": -0.06, "ωB97M-V": 0.0, "spread": "0.22 eV (110%)"}, "vibrations": "calculated", "notes_on_the_results": {"doubts": ["A stretch of its way has no located saddle, and a higher one may lie there.", "The layer is crowded, in that its weakest molecule gains 0.3 eV less than a lone one in r²SCAN+rVV10. Any one molecule's loss can relieve that, so a fast loss may only thin the layer."]}}, "notes_on_the_results": {"doubts": ["At 200 °C, with the inhibitor at 100 Pa and what it gives off at 0.1 Pa, this layer's free energy is about 1.2 eV a cell above that of the clean face, by r²SCAN+rVV10 and a lone molecule's thermal terms. So it would fill only with more of the inhibitor, or less of that gas."]}}}, "precursor_on_a_full_layer": {"Ru(0001)": {"cell": "1.57 nm², with 139 atoms in the slab and its layer, 2×2 k-points and a cutoff of 510 eV", "whole_molecule": {"held_by": "bonding of its Al to an inhibitor's N", "shortest_distances_Å": {"its Al to an inhibitor's N": 2.0}, "bader_charge_of_the_bound_molecule_e": 0.01, "binding_energy_eV": {"r²SCAN+rVV10": -1.56, "rev-vdW-DF2": -1.31, "optB88-vdW": -1.47, "spread": "0.25 eV (16%)"}, "vibrations": "estimated", "desorption": {"log10_prefactor_per_second_at_250_C": 18.4, "log10_rate_constant_per_second": {"r²SCAN+rVV10": [0.6, 4.0, 6.3], "rev-vdW-DF2": [3.6, 6.4, 8.4], "optB88-vdW": [1.7, 4.9, 7.1], "spread": [3.0, 2.4, 2.1]}}}, "fastest_reaction_by_r²SCAN+rVV10_at_250_C": {"equation": "AlMe₃ → C₃H₈Al* + H*, by C–H scission", "doubts": ["Some of these results are doubtful; see the notes after them."], "sort": "scission of one of its C–H bonds", "lengths_at_its_top_Å": {"C–H, parting": 1.5}, "barrier_eV": {"r²SCAN+rVV10": 0.29, "rev-vdW-DF2": 0.35, "optB88-vdW": 0.63, "spread": "0.34 eV (117%)"}, "vibrations": "estimated", "log10_prefactor_per_second_at_250_C": 11.4, "notes_on_the_results": {"doubts": ["By r²SCAN+rVV10 at 250 °C its H could return within a second, so its rate holds only if that H is carried off.", "Its saddle wasn't followed down to the reactants and the products.", "Other bonds changed too, or an inhibitor was pushed up, and the energies include that."]}}, "log10_rate_of_the_fastest_reaction_per_site_per_second": {"r²SCAN+rVV10": [4.5, 4.4, 4.4], "rev-vdW-DF2": [4.5, 4.4, 4.4], "optB88-vdW": [4.4, 4.4, 4.2], "spread": [0.1, 0.0, 0.2]}, "other_reactions": [{"equation": "AlMe₃ → AlMe₂* + Me*", "doubts": ["Some of these results are doubtful; see the notes after them."], "notes_on_the_results": {"doubts": ["No barrier was found.", "At 250 °C its product mostly falls back.", "That nothing hinders its way from the gas is the learned potential's finding alone."]}}]}, "Al₂O₃": {"note": "These take the layer as given, though r²SCAN+rVV10 doesn't show it to stay at 150 or 250 or 350 °C.", "cell": "1.11 nm², with 166 atoms in the slab and its layer, 1×1 k-points and a cutoff of 540 eV", "whole_molecule": {"held_by": "bonding of its Al to an inhibitor's C", "shortest_distances_Å": {"its Al to an inhibitor's C": 2.53}, "height_of_its_Al_above_the_undisturbed_layer's_highest_heavy_atom_Å": 2.0, "bader_charge_of_the_bound_molecule_e": -0.02, "binding_energy_eV": {"r²SCAN+rVV10": -0.5, "rev-vdW-DF2": -0.38, "optB88-vdW": -0.53, "HSE06-D3(BJ)": -0.51, "ωB97M-V": -0.52, "spread": "0.15 eV (30%)"}, "vibrations": "estimated", "desorption": {"log10_rate_constant_per_second": {"r²SCAN+rVV10": ["at once", "at once", "at once"], "rev-vdW-DF2": ["at once", "at once", "at once"], "optB88-vdW": [12.6, "at once", "at once"], "HSE06-D3(BJ)": [12.9, "at once", "at once"], "ωB97M-V": [12.7, "at once", "at once"]}}}, "fastest_reaction_by_r²SCAN+rVV10_at_250_C": {"equation": "O–H* + AlMe₃ → O–AlMe₂* + CH₄", "sort": "exchange of its Me with the face's O–H", "lengths_at_its_top_Å": {"O–H, parting": 1.22, "Al–C, parting": 2.08, "H–C, forming": 1.42, "Al–O, forming": 3.27}, "barrier_eV": {"r²SCAN+rVV10": 1.04, "rev-vdW-DF2": 1.16, "optB88-vdW": 1.12, "HSE06-D3(BJ)": 1.13, "ωB97M-V": 0.92, "spread": "0.24 eV (23%)"}, "reaction_energy_with_the_by_product_in_the_gas_eV": {"r²SCAN+rVV10": -2.26, "rev-vdW-DF2": -2.02, "optB88-vdW": -2.25, "HSE06-D3(BJ)": -2.25, "ωB97M-V": -2.51, "spread": "0.49 eV (22%)"}, "desorption_barrier_of_the_by_product_eV": "The products lie under 0.1 eV higher apart than where the path ended, which may be a strained state.", "vibrations": "calculated and estimated", "log10_prefactor_per_second_at_250_C": 9.8}, "log10_rate_of_the_fastest_reaction_per_site_per_second": {"r²SCAN+rVV10": [-10.4, -9.1, -8.2], "rev-vdW-DF2": [-13.2, -11.4, -10.1], "optB88-vdW": [-10.9, -9.5, -8.5], "HSE06-D3(BJ)": [-11.3, -9.8, -8.8], "ωB97M-V": [-8.7, -7.7, -7.0], "spread": [4.5, 3.7, 3.1]}, "other_reactions": [{"equation": "[C₆H₅N]H* + AlMe₃ → [C₆H₅N]AlMe₂* + CH₄, where the inhibitor's group is in square brackets", "doubts": ["Some of these results are doubtful; see the notes after them."], "r²SCAN+rVV10": {"reaction_energy_with_the_by_product_in_the_gas_eV": 0.01}, "notes_on_the_results": {"doubts": ["Other bonds changed too, or an inhibitor was pushed up, and the energies include that."]}}]}}, "precursor_on_a_layer_with_one_molecule_missing": {"Ru(0001)": {"cell": "1.57 nm², with 126 atoms in the slab and its layer, 2×2 k-points and a cutoff of 510 eV", "not_searched": ["No further reaction was searched, since in the learned potential the precursor reacts freely with the face itself."], "whole_molecule": "No adsorbed state in which it stays whole is given.", "fastest_reaction_by_r²SCAN+rVV10_at_250_C": {"equation": "AlMe₃ → its products* (Al–C parted)", "doubts": ["Some of these results are doubtful; see the notes after them."], "sort": "the reaction of a pose as DFT relaxed it", "reaction_energy_eV": {"r²SCAN+rVV10": -3.2, "rev-vdW-DF2": -2.81, "optB88-vdW": -2.53, "spread": "0.67 eV (21%)"}, "vibrations": "estimated", "notes_on_the_results": {"doubts": ["No barrier was found on the path to its product, so its rate is an upper limit.", "That nothing hinders its way from the gas is the learned potential's finding alone."]}}, "log10_rate_of_the_fastest_reaction_per_site_per_second": {"r²SCAN+rVV10": [4.5, 4.4, 4.4], "rev-vdW-DF2": [4.5, 4.4, 4.4], "optB88-vdW": [4.5, 4.4, 4.4], "spread": [0.0, 0.0, 0.0]}, "other_reactions": [{"equation": "AlMe₃ → AlMe₂* + Me*, where the product has changes beyond this equation (1 more CH₃ parted from the Al)", "doubts": ["Some of these results are doubtful; see the notes after them."], "r²SCAN+rVV10": {"reaction_energy_eV": -2.9}, "notes_on_the_results": {"doubts": ["Other bonds changed too, or an inhibitor was pushed up, and the energies include that."]}}], "notes_on_the_results": {"doubts": ["No sound bound state of the whole precursor was found, but a pose reacted as DFT relaxed it."]}}, "Al₂O₃": {"note": "These take the layer as given, though r²SCAN+rVV10 doesn't show it to stay at 150 or 250 or 350 °C.", "cell": "1.11 nm², with 155 atoms in the slab and its layer, 1×1 k-points and a cutoff of 540 eV", "whole_molecule": {"held_by": "no bond or hydrogen bond, going by distances", "shortest_distances_Å": {"its Al to an inhibitor's C": 2.77}, "height_of_its_Al_above_the_undisturbed_layer's_highest_heavy_atom_Å": -0.7, "bader_charge_of_the_bound_molecule_e": -0.01, "binding_energy_eV": {"r²SCAN+rVV10": -1.01, "rev-vdW-DF2": -0.85, "optB88-vdW": -1.08, "HSE06-D3(BJ)": -0.99, "ωB97M-V": -1.1, "spread": "0.25 eV (25%)"}, "vibrations": "estimated", "desorption": {"log10_prefactor_per_second_at_250_C": 15.9, "log10_rate_constant_per_second": {"r²SCAN+rVV10": [5.2, 7.3, 8.6], "rev-vdW-DF2": [7.1, 8.8, 9.9], "optB88-vdW": [4.4, 6.6, 8.1], "HSE06-D3(BJ)": [5.4, 7.5, 8.8], "ωB97M-V": [4.1, 6.3, 7.9], "spread": [3.0, 2.5, 2.0]}}}, "fastest_reaction_by_r²SCAN+rVV10_at_250_C": {"equation": "[C₆H₅N]H* + AlMe₃ → [C₆H₅N]AlMe₂* + CH₄, where the inhibitor's group is in square brackets", "sort": "an attack at the inhibitor's own N–H", "lengths_at_its_top_Å": {"N–H, parting": 1.29, "Al–C, parting": 2.13, "H–C, forming": 1.46, "Al–N, forming": 1.99}, "barrier_eV": {"r²SCAN+rVV10": 0.98, "rev-vdW-DF2": 0.95, "optB88-vdW": 1.0, "HSE06-D3(BJ)": 1.01, "ωB97M-V": 1.14, "spread": "0.19 eV (19%)"}, "top_eV": {"r²SCAN+rVV10": -0.03, "rev-vdW-DF2": 0.11, "optB88-vdW": -0.08, "HSE06-D3(BJ)": 0.02, "ωB97M-V": 0.04, "spread": "0.19 eV"}, "reaction_energy_with_the_by_product_in_the_gas_eV": {"r²SCAN+rVV10": -1.25, "rev-vdW-DF2": -1.11, "optB88-vdW": -1.28, "HSE06-D3(BJ)": -1.22, "ωB97M-V": -1.33, "spread": "0.22 eV (18%)"}, "desorption_barrier_of_the_by_product_eV": "The products lie under 0.1 eV higher apart than where the path ended, which may be a strained state.", "vibrations": "calculated and estimated", "log10_prefactor_per_second_at_250_C": 9.2}, "log10_rate_of_the_fastest_reaction_per_site_per_second": {"r²SCAN+rVV10": [-2.1, -2.1, -2.1], "rev-vdW-DF2": [-3.6, -3.4, -3.3], "optB88-vdW": [-1.7, -1.7], "HSE06-D3(BJ)": [-2.6, -2.6, -2.5], "ωB97M-V": [-1.1, -2.8, -2.7]}, "other_reactions": [{"equation": "O–H* + AlMe₃ → O–AlMe₂* + CH₄", "r²SCAN+rVV10": {"reaction_energy_with_the_by_product_in_the_gas_eV": -2.1}}, {"equation": "AlMe₃ → AlMe₂* + Me*", "doubts": ["Some of these results are doubtful; see the notes after them."], "r²SCAN+rVV10": {"reaction_energy_eV": -1.19}, "notes_on_the_results": {"doubts": ["At 250 °C its product mostly falls back.", "Other bonds changed too, or an inhibitor was pushed up, and the energies include that."]}}]}}, "comparison": {"about": "These are calculated steps on ideal slabs, and no forecast of whether or where a film grows, even where the methods agree. A rule that we built on such steps called 22 of 50 published cases of selective deposition rightly (44%), where always saying “no selectivity” gets 25. What follows comes from the same states as the rates above. The precursor's uptake is how often an empty site gains it for at least a second. Where the bound molecule stays that long, every collision is assumed to count, less any that a calculated saddle before that state turns back. Otherwise it's the collisions times the chance of its likeliest reaction that leaves its central atom there. It has a range where a product can fall back or carry that atom off, or where the whole molecule, if it ignored its neighbours, would fill most sites but leaves within a second, as the further step that uses that state up takes a second or no time. Where r²SCAN+rVV10 has a by-product leave within that second, its calculated exit is the further step, and gives no range. By our own criterion the inhibitor stays where a lone molecule takes the layer's form within 100 s at 100 Pa, and then can't return to the gas within a second. A form that loses an H to a metal, or an acidic one to a bare metallic nitride's N or a metal's adsorbed O (whose hop to the metal is assumed), stays instead unless it's over 0.2 eV uphill in free energy, with that H adsorbed or gone as H₂ at 0.1 Pa, and always where we lack the H's energy. The layer is then taken to be complete, unless heat removes one of its molecules, or takes one over the top of a scission on a metal (other than a β hydrogen's), within a second, which may only thin it, and the precursor then has no rate. Nor has it where a form that wouldn't last crosses such a top, or loses one of two fragments other than H, sooner than it returns to the gas. Otherwise, where no form stays the surface is taken to be clean, though a few molecules may still break there, and where only another form does, whose layer wasn't calculated, the precursor has no rate. A layer is full by our own cut-off on what a further molecule gains, and a missing molecule's site is as it was before the inhibitor came. Further bonds, cross-links and reactions of a molecule's leftover ligands are left out, and only a few sorts of loss were searched. A form that has given off a by-product is assumed not to return, though on a hydroxylated oxide it might, by taking a neighbouring OH's proton.", "the_inhibitor's_fate": {"Ru(0001)": {"note": "These leave out its decomposition, which has no calculated rate.", "r²SCAN+rVV10": ["stays unless it decomposes", "stays unless it decomposes", "stays unless it decomposes"], "rev-vdW-DF2": ["stays unless it decomposes", "stays unless it decomposes", "stays unless it decomposes"], "optB88-vdW": ["stays unless it decomposes", "stays unless it decomposes", "stays unless it decomposes"]}, "Al₂O₃": {"r²SCAN+rVV10": ["reacts too slowly to stay", "thins or decomposes", "thins or decomposes"], "rev-vdW-DF2": ["reacts too slowly to stay", "reacts too slowly to stay", "reacts too slowly to stay"], "optB88-vdW": ["reacts too slowly to stay", "thins or decomposes", "thins or decomposes"], "HSE06-D3(BJ)": ["reacts too slowly to stay", "thins or decomposes", "thins or decomposes"], "ωB97M-V": ["reacts too slowly to stay", "reacts too slowly to stay", "thins or decomposes"]}}, "log10_of_the_precursor's_uptake_on_Ru(0001)_over_that_on_Al₂O₃": {"without the inhibitor": {"r²SCAN+rVV10": [0.0, 0.0, 0.0], "rev-vdW-DF2": [0.0, 0.0, 0.0], "optB88-vdW": [0.0, 0.0, 0.0], "spread": [0.0, 0.0, 0.0]}}, "at_250_C": {"the inhibitor": "By r²SCAN+rVV10, on Ru(0001) the inhibitor stays unless it decomposes, and on Al₂O₃ it thins or decomposes. On Ru(0001) one more molecule would still lower the free energy, by about 0.2 eV, so a real layer may be denser, and may block better. On Ru(0001) no rate is given for the layer's loss by heat. On Al₂O₃ heat removes a better-held molecule of the layer in about 10^-4 s (C₆H₆N* + H* → aniline, +1.1 eV). What that leaves can differ from the calculated gap. On Al₂O₃ H₂O removes a better-held molecule of the layer in very roughly 10^1 s (C₆H₆N* + H₂O → aniline + OH*, -0.2 eV). What that leaves can differ from the calculated gap. By rev-vdW-DF2 and ωB97M-V, on Al₂O₃ it reacts too slowly to stay.", "without the inhibitor": "By r²SCAN+rVV10, on Ru(0001) the precursor binds by 2.3 eV and stays, and is assumed to be taken up at every collision, which is an upper limit, as any barrier on its way in is left out. On Al₂O₃ the precursor is taken up by reacting (O–H* + AlMe₃ → O–AlMe₂* + CH₄), at about 10^4 s⁻¹. Its calculated uptake is within tenfold on the two by all 3 methods. It's over 1 s⁻¹ on both by all 3 methods."}}, "run_times": {"about": "Measured hours of all the calculations that this pair draws on, most of which other records share. A card is a GPU.", "programs": ["dft", "dft", "PET-MAD-S 1.6.0", "simple-dftd3 1.7"], "r²SCAN+rVV10": {"core_hours": 1201.51}, "rev-vdW-DF2": {"core_hours": 146.37}, "optB88-vdW": {"core_hours": 164.31}, "HSE06-D3(BJ)": {"core_hours": 8.49, "card_hours": 0.2}, "ωB97M-V": {"core_hours": 82.71, "card_hours": 0.32}, "searches, and other runs": {"core_hours": 590.76, "card_hours": 0.31}}}